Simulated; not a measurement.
{"formula": "Tl3PmY2S6", "space_group": "C2/m", "property": "Bader charges", "method": {"name": "r²SCAN+rVV10, with Bader's analysis of the density", "program": "our DFT code", "known_error": "In our tests on ten compounds of lanthanides with 4f in the core, our DFT code's charge on the lanthanide was 0.03 to 0.08 e higher than VASP's, and no other element's differed by more."}, "notes": ["A Bader charge is not an oxidation state: in a salt it's usually smaller, and in an alloy it also counts how the atoms share the space.", "Our own script averages the atoms' charges, and gives any maximum of the density on a bond between two like atoms of a non-metal or metalloid to those atoms.", "The values leave out spin–orbit coupling.", "The remaining notes are on the crystal's structure and ground state.", "Pm is calculated as trivalent, with its 4f electrons held in the core, so their moment and levels are left out. Its PAW file is pslibrary's, regenerated with an added f projector that was set by agreement with VASP.", "The gap in r²SCAN+rVV10 is typically 20 to 30% too narrow, by our tests.", "With spin–orbit coupling a gap in r²SCAN+rVV10 is usually too narrow, so it needn't be nearer the real one than the gap without.", "The ground state's values with spin–orbit coupling are our DFT code's without it, plus the changes that VASP finds in r²SCAN, since our DFT code can't add it with our PAW files that hold 4f electrons in the core."], "caution": "The crystal's structure or ground state is in some doubt; see the notes after the results.", "values": {"mean_charges_e": {"Tl": 0.61, "Pm": 1.94, "Y": 2.02, "S": -1.3}, "mean_basin_volumes_Å3": {"Tl": 29.6, "Pm": 18.3, "Y": 14.5, "S": 29.8}}, "structure": {"cell": {"a": 6.988, "b": 12.102, "c": 7.804, "beta": 107.36}, "sites": [["Tl", "2a", 0, 0, 0], ["Tl", "4g", 0, 0.3347, 0], ["Pm", "2d", 0, 0.5, 0.5], ["Y", "4h", 0, 0.1668, 0.5], ["S", "4i", 0.2265, 0, 0.7008], ["S", "8j", 0.2378, 0.3297, 0.7027]], "relaxed_in": "r²SCAN+rVV10", "starting_structure": "a calculated one from the Alexandria database"}, "ground_state": {"method": "r²SCAN+rVV10", "program": "our DFT code", "energy_above_hull_meV_per_atom": 2, "magnetic_order_without_4f_moments": "none"}, "notes_on_the_results": {"notes": ["The remaining notes are on the crystal's structure and ground state.", "The ground state's band edges weren't searched for again with spin–orbit coupling, so its gap with that may be too wide."]}, "run_times": {"this_property": ["Our DFT code, r²SCAN+rVV10 single point with Bader charges (12 atoms, 135 k-points): 12 s on 16 vCPUs (Intel Xeon)."]}}